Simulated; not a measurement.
{"formula": "Mn3Ir4Ga", "space_group": "Pmmm", "property": "magnetocrystalline anisotropy and orbital moments", "method": {"name": "r²SCAN with spin–orbit coupling, in the projected form, by second variation, summed by tetrahedra", "program": "dft", "known_error": "On 20 ferromagnetic metals in our tests, given their measured structures and orders, it had the measured easy direction for 16 and the anisotropy constant within a factor of two for 10, but another order can reverse its sign. r²SCAN has no unique form for spins that can tilt. On 60 random magnets with small cells, in the DFT code but with smearing, older PAW data and coarser k-meshes, the spin–orbit part in its multicollinear form, which we trust less, differed from the projected form's by a median of 21%, and had the other sign for 6. In the projected form, second variation came within 10% of self-consistent runs for 56 of the 58 of those that had both."}, "notes": ["These values belong to the calculated collinear order, which may well not be the real one, and another order would have others.", "With so heavy an element, second variation can be a third off a self-consistent result.", "The anisotropy is for 0 K, and includes the dipolar energy. We haven't tested the orbital moments against measurements.", "The remaining notes are on the crystal's structure and ground state.", "r²SCAN can give a metal moments that are too large, or that the real one lacks, and can choose the wrong order.", "r²SCAN's large moments on Mn made several metals' volumes over 5% too large in our tests."], "caution": "The crystal's structure or ground state is in some doubt; see the notes after the results.", "structure": {"cell": {"a": 3.059, "b": 4.262, "c": 8.533}, "sites": [["Mn", "1a", 0, 0, 0], ["Mn", "2r", 0, 0.5, 0.248], ["Ir", "1f", 0.5, 0.5, 0], ["Ir", "1h", 0.5, 0.5, 0.5], ["Ir", "2s", 0.5, 0, 0.2549], ["Ga", "1c", 0, 0, 0.5]], "relaxed_in": "r²SCAN", "starting_structure": "a calculated one from the Alexandria database"}, "values": {"anisotropy_constant_MJ_per_m3": 4.64, "anisotropy_energy_meV_per_magnetic_atom": 1.1, "easy_axis": "c", "hard_axis": "b", "direction_is_clear_of_the_k_point_error": true, "orbital_moments_μB": {"spins along c": {"Mn1": 0.067, "Mn2": 0.068, "Ir1": -0.023, "Ir3": -0.017}, "spins along a": {"Mn1": 0.06, "Mn2": 0.066, "Ir1": -0.032, "Ir3": 0.009}}}, "ground_state": {"method": "r²SCAN", "program": "dft", "energy_above_hull_meV_per_atom": 40, "magnetic_order": "antiferromagnetic"}, "notes_on_the_results": {"notes": ["In the calculated order, spins are parallel out to 4.26 Å, and opposed in all of the Mn2–Mn2 pairs at 4.30 Å and in none at 5.22 Å. An element's sites are numbered as they come in the structure. The real crystal's pattern can be another.", "Spin–orbit coupling is added to the collinear state by second variation. In r²SCAN the spin moments within atomic spheres are Mn1 ±3.78, Mn2 ±3.67, Ir1 ±0.48, Ir3 ±0.36 μB. The magnetic atoms are taken to be those of Mn1 and Mn2.", "The easiest direction is c. Spins along a cost 1.07 meV per magnetic atom more, and along b, the hardest, 1.28. The barrier between the first two is K = 4.64 MJ/m³, to within about 0.20 from the k-points and how they are summed.", "In meV per magnetic atom, the energy along a less that along c is made of +1.31 from spin–orbit coupling in second variation with smearing, −0.04 from removing the smearing and −0.20 from the dipolar fields between the atoms (without a sample's shape). Half the change in each element's spin–orbit energy is Mn −0.19, Ir +1.44, Ga +0.01. That splits what two elements cause together equally between them, and would add up to the first part if second order were exact.", "Orbital moments are means over a site's atoms, projected on orthogonalised (Löwdin) atomic orbitals, in second variation, and positive where parallel to the atom's spin.", "The dipolar part is summed over the spin density of the run without spin–orbit coupling. It leaves out each atom's field on itself, taking an atom to be all the points that lie nearest to it.", "In its projected form, r²SCAN sees the spin density only along the direction that is being tested, so a tilt of the spins away from that direction has no exchange field.", "The finest k-mesh has 1,600 points. The directions' energies are summed on it by tetrahedra, which have no smearing but converge more slowly with the k-mesh. The density, the spin and orbital moments and the elements' shares have a Gaussian smearing of 0.1 eV. The PAW data and the cutoff, of 627 eV, are the defaults of the DFT code.", "The remaining notes are on the crystal's structure and ground state.", "The crystal's relaxation moved far from the starting structure."]}, "run_times": {"this_property": ["r²SCAN single point (16 atoms, 200 k-points, spin-polarised): 40 s on 8 vCPUs (Intel Xeon).", "NumPy and SciPy, dipolar sum over the spin density: 7 s on 8 vCPUs (Intel Xeon).", "r²SCAN single point with force-theorem magnetic anisotropy, continued from the converged state (16 atoms, 200 k-points, 1,600-point k-mesh for the non-self-consistent bands, spin-polarised): 7.5 min on 8 vCPUs (Intel Xeon).", "Together these used 67 vCPU-minutes."]}}